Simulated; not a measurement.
{"step": "N(CH3)2* → CH3NCH2* + H*", "face": "C49-TiSi₂(021)", "about": "Part of a network of reactions for the thermal atomic layer deposition of TiSi2 on itself. The slab was cut from the crystal at rev-vdW-DF2's lattice (a = 3.537, b = 13.585, c = 3.572 Å), and is 8.6 Å thick, with its lowest 56% of atoms held and Si outermost. In rev-vdW-DF2 it had the lowest surface energy, by only 0.1%, of 34 endings of 9 low-index faces that aren't polar, each in its smallest cell, at chemical potentials midway between those of the film's equilibria with its two neighbouring solids. In rev-vdW-DF2's tests of this slab with Cl, CO and an adatom, a finer k-mesh than the energies' moved an energy of adsorption by up to 0.010 eV (0.7%), a wider cell (where the site was the same) by 0.01 eV (0.8%), and more held layers by 0.04 eV (3.3%), where the percentages are of those energies' mean size. By rev-vdW-DF2's static energies this ending would take up more Si even at the film's Si-poor limit, so a lone fragment here binds to a face that would probably be partly covered. The solid TiSi2 of a cycle's reactions is the usual form, against which this one's static energy is -0.015 eV an atom in rev-vdW-DF2. The film is taken to be this form of the crystal, though it may grow in another, or be amorphous.", "method": "Plane-wave PAW DFT in our DFT code. rev-vdW-DF2 made the structures and vibrations, from starts that learned potentials proposed, and r²SCAN+rVV10, optB88-vdW and RPBE are single points on those structures. optB88-vdW is close kin to rev-vdW-DF2, so their agreement shows little, and RPBE has no dispersion, so it binds large fragments too weakly. A star marks what is adsorbed. Each fragment is alone in its cell on a clean face, where a film that grows is crowded and rough. Energies are electronic, with no zero-point energy unless they say so. The slab is Ti30Si60, with its lowest 50 atoms held, in a cell of 1.36 nm² by 25 Å, with a dipole correction. Its k-mesh is 2×2 shifted for structures and 3×3 for energies, which are extrapolated from a Gaussian smearing of 0.2 eV. Each energy had a search for lower electronic states. rev-vdW-DF2's also tested for a magnet, and the other methods have spin only where it found one. Wavenumbers are with the slab held still, so by the reduced mass the stretch of a bond to one of its atoms is too low, by up to about half where that atom is much the lighter. Reactants and products are each at their lowest found, and apart, from runs that aren't among those timed here. Atoms count as bonded within 1.22 times the sum of their covalent radii plus 0.1 Å, and hollows of different stacking aren't told apart.", "search": "The learned potential PET-MAD began 18 scans and 40 guesses with the bonds half made, and refined the lowest, which it also tried at 24 other places. Another learned potential climbed from 32 copies of the lowest tops. DFT tried 4 of the lowest paths, and a lower one may exist. Moves between sites and conformers are taken to be faster than the step. One calculator jumped between all these structures, which is the likely cause of any warning on its trajectory's energy.", "known_errors": ["Against 15 barriers of small molecules on Ru, Rh, Ir and NiAl, derived from measurements (three are those of functionals that match molecular beams, one of them RPBE), the mean absolute error was 0.41 eV (46% of the mean size) in rev-vdW-DF2, 0.50 (55%) in r²SCAN+rVV10, 0.35 (39%) in optB88-vdW and 0.16 (18%) in RPBE. On average rev-vdW-DF2 put the 7 from the gas 0.56 eV (77%) too low, the 5 splittings on the surface 0.29 eV (31%) too low and the 3 recombinations 0.28 eV (22%) too high. In rev-vdW-DF2, 29 differences between them of over 0.2 eV (0.87 on average) were 58% off, and 86% had the right sign. So rev-vdW-DF2 missed our pass mark (0.2 eV and 25%, with differences under 50% off and 85% right in sign). RPBE met it. Trends between faces are barely tested. No measured case had a halogen, a precursor or a large ligand, or was on Mo or a silicide.", "A random 162 steps were searched again on PET-MAD alone, about three times as hard and from another seed. In rev-vdW-DF2 its top was over 0.1 eV lower (about 14% of a typical barrier) in 24, and that much higher in 11. Only 10 of the lower ones were converged saddles that lead to the products, and those were at most 0.5 eV lower.", "As a test of the program alone, VASP made r²SCAN+rVV10 single points on the same structures for 1099 steps of smaller fragments without spin. Its barriers differed from our DFT code's by a mean 0.004 eV (0.6% of their mean size), and by at most 0.03."], "outcome": "The top is a saddle that was converged on DFT's forces, with a negative curvature along its mode. DFT relaxations from its two sides gave the structures before and after it. Those could stop at 0.05 eV/Å, so either may be a shelf and no true minimum.", "top_above_the_reactants_eV": {"rev-vdW-DF2": 1.37, "r²SCAN+rVV10": 1.45, "optB88-vdW": 1.43, "RPBE": 1.5, "range": "0.13 eV, 9% of their mean size (0.08 eV without RPBE)"}, "reaction_energy_eV": {"rev-vdW-DF2": 0.35, "r²SCAN+rVV10": 0.28, "optB88-vdW": 0.37, "RPBE": 0.43, "range": "0.15 eV, 42% of their mean size (0.09 eV without RPBE)", "signs": "agree"}, "rates": {"about": "By transition-state theory, at kT/h over the highest in free energy of the top and the two sides, with no tunnelling, diffusion or count of equivalent paths. Where two fragments meet, a constant is per site, and is to be multiplied by both coverages. The adsorbate's atoms vibrate harmonically on a rigid slab, with imaginary modes and those under 50 cm⁻¹ raised to that, which understates the entropy of what is loosely bound.", "°C": [200, 300, 400], "forward": {"rev-vdW-DF2_zero_point_change_to_the_top_eV": -0.18, "rev-vdW-DF2_prefactor_over_the_top_at_300_°C_per_s": "5.5e+12", "log10_rate_constant_per_s": {"rev-vdW-DF2": [-0.1, 2.2, 3.8], "r²SCAN+rVV10": [-0.9, 1.5, 3.2], "optB88-vdW": [-0.6, 1.8, 3.4], "RPBE": [-1.4, 1.1, 2.9], "range": [1.3, 1.1, 0.9], "range_without_RPBE": [0.8, 0.7, 0.6]}}, "backward": {"rev-vdW-DF2_zero_point_change_to_the_top_eV": -0.03, "rev-vdW-DF2_prefactor_over_the_top_at_300_°C_per_s": "7.5e+12", "log10_rate_constant_per_s": {"rev-vdW-DF2": [2.2, 4.1, 5.4], "r²SCAN+rVV10": [0.7, 2.8, 4.3], "optB88-vdW": [1.9, 3.9, 5.2], "RPBE": [1.8, 3.7, 5.1], "range": [1.5, 1.3, 1.1], "range_without_RPBE": [1.5, 1.3, 1.1]}}}, "in_rev-vdW-DF2": {"apart": {"N(CH3)2*": "N to 1 Si and 1 Ti", "CH3NCH2*": "C to 1 Si; N to 1 Si and 1 Ti", "H*": "H to 1 Si"}, "along_the_path": {"before": {"eV_against_the_top_on_the_structures_mesh": -0.65, "parting_C6–H9_Å": 1.11, "bonded": "N to 1 Si and 1 Ti"}, "top": {"eV_against_the_top_on_the_structures_mesh": 0.0, "parting_C6–H9_Å": 1.55, "bonded": "N to 1 Si and 1 Ti; C to 1 Ti; H to 1 Si and 1 Ti"}, "after": {"eV_against_the_top_on_the_structures_mesh": -0.47, "parting_C6–H9_Å": 2.62, "bonded": "N to 1 Si and 1 Ti; C to 1 Ti; H to 1 Si"}}, "at_the_top": {"bonds_to_the_slab_Å": {"N5–Si(s)": [1.82], "N5–Ti(s)": [2.33], "C6–Ti(s)": [2.41], "H9–Si(s)": [1.7], "H9–Ti(s)": [1.88]}, "own_bonds_Å": {"C1–H2": 1.1, "C1–H3": 1.1, "C1–H4": 1.1, "C1–N5": 1.49, "N5–C6": 1.47, "C6–H7": 1.11, "C6–H8": 1.11}, "bader_charge_e": -1.34, "bader_charges_e": {"C1": 0.29, "H2": 0.03, "H3": 0.01, "H4": 0.02, "N5": -1.4, "C6": 0.01, "H7": 0.01, "H8": 0.01, "H9": -0.31}, "work_function_eV": {"clean": 4.95, "with_it": 4.47}, "d_band_centre_of_the_bonded_atoms_when_clean_eV": 1.01, "largest_move_of_a_slab_atom_Å": 0.48, "wavenumbers_cm-1": "769i 135 154 212 238 273 331 428 531 707 872 961 1010 1092 1109 1161 1193 1377 1403 1420 1439 1457 2881 2912 2929 2986 3011", "structure_Å": "C1 0.00 0.00 2.25; H2 -0.26 -1.04 2.49; H3 -0.35 0.66 3.05; H4 1.09 0.09 2.16; N5 -0.66 0.37 0.97; C6 -2.10 0.55 1.17; H7 -2.32 1.43 1.81; H8 -2.46 -0.34 1.72; H9 -3.42 0.23 0.42; Ti(s) -0.13 -0.89 -0.93; Si(s) 0.02 1.78 0.03; Ti(s) -2.85 1.36 -0.97; Si(s) -4.62 -0.61 -0.45"}}, "run_times": ["a search for a fragment's poses with the learned potential PET-MAD (99 atoms): 608 s on 16 vCPUs (Intel Xeon).", "a search for a step's saddles with the learned potential PET-MAD (99 atoms): 2,140 s on 16 vCPUs (AMD EPYC).", "rev-vdW-DF2 search for a saddle and its ends in our DFT code, with the learned potential PET-MAD choosing the steps, 2 runs (99 atoms): 546 to 725 s each on 16 vCPUs (AMD EPYC, Intel Xeon).", "rev-vdW-DF2 relaxation of a slab in our DFT code (90 atoms): 52 s on 16 vCPUs (Intel Xeon).", "rev-vdW-DF2 single point on a slab in our DFT code, with a search for lower electronic states, 3 runs (90 to 99 atoms): 31 to 736 s each on 16 vCPUs (AMD EPYC, Intel Xeon).", "r²SCAN+rVV10 single point on a slab in our DFT code, with a search for lower electronic states, 2 runs (90 to 99 atoms): 119 to 168 s each on 16 vCPUs (AMD EPYC).", "optB88-vdW single point on a slab in our DFT code, with a search for lower electronic states, 2 runs (90 to 99 atoms): 33 to 64 s each on 16 vCPUs (AMD EPYC, Intel Xeon).", "RPBE single point on a slab in our DFT code, with a search for lower electronic states, 2 runs (90 to 99 atoms): 32 to 44 s each on 16 vCPUs (AMD EPYC).", "searches for saddles and their ends with a learned potential, and not DFT (99 atoms): 20 s on one shared H100.", "rev-vdW-DF2 force constants of an adsorbate by finite differences in our DFT code, 2 runs (99 atoms): 681 to 1,679 s each on 16 vCPUs (Intel Xeon)."]}